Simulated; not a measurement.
{"formula": "CrTi3Te8", "space_group": "R-3m", "property": "one free layer's structure and bands, and the energy to peel it off the crystal", "method": {"name": "r²SCAN+rVV10", "program": "dft", "known_error": "Layers with moments or a Hubbard U are all but untested against measurement, and in our tests of r²SCAN+rVV10 on others its exfoliation energies lay within the wide scatter of measurements for three crystals and 35% under the one measurement for a fourth, and of gapless layers only graphene has been compared, whose work function it put 0.3 eV too low."}, "notes": ["The layer's values leave out spin–orbit coupling.", "The free layer keeps the order of spins that it has within the crystal, and no other was tried.", "r²SCAN can give a metal moments that the real one lacks, so the layer's may be false, and so may the bands that it has with them.", "The shortest contact between the crystal's layers is Te–Te.", "The layer was relaxed with about 14 Å of vacuum between its images, keeping its symmetry, and wasn't tested for distortions or unstable vibrations. Its cell is converged to about 0.3% by its stress, with any steps made between relaxations in fixed cells.", "The space group and the ground state are the bulk crystal's, as are the sizes of the errors in the later notes, though their warnings about the method hold for the layer too.", "The remaining notes are on the crystal's structure and ground state.", "r²SCAN+rVV10 can give a metal moments that are too large, or that the real one lacks, and can choose the wrong order."], "caution": "Some of these results are doubtful; see the notes after them.", "values": {"exfoliation_energy_meV_per_Å2": 19.6, "exfoliation_energy_meV_per_atom": 80, "exfoliation_energy_from_a_better_stacking_meV_per_Å2": 21.8, "layer_band_gap_eV": 0.0, "layer_states_at_fermi_level_per_eV_per_atom": 0.26, "layer_work_function_eV": 5.17, "layer_magnetic_order": "antiferromagnetic", "layer_thickness_between_outermost_nuclei_Å": 3.45, "layer_strain_when_freed_percent": {"least": -0.4, "greatest": -0.2}, "layer_spacing_in_the_crystal_Å": 6.85, "shortest_contact_between_layers_Å": 4.06}, "structure": {"free_layer": {"layer_group_in_its_standard_setting": "c2/m11", "cell": {"a": 7.503, "b": 12.941, "gamma": 90.0}, "columns": ["element", "x", "y", "height_Å", "moment_within_its_sphere_μB"], "atoms": [["Cr", 0.0, 0.0, 0.0, 2.98], ["Cr", 0.5, 0.5, 0.0, -2.98], ["Ti", 0.0, 0.5, 0.0, 0.0], ["Ti", 0.25, 0.25, 0.0, 0.0], ["Ti", 0.25, 0.75, 0.0, 0.0], ["Ti", 0.5, 0.0, 0.0, 0.0], ["Ti", 0.75, 0.25, 0.0, 0.0], ["Ti", 0.75, 0.75, 0.0, 0.0], ["Te", 0.0, 0.6668, -1.725, 0.0], ["Te", 0.5, 0.1668, -1.725, 0.0], ["Te", 0.0, 0.165, -1.703, -0.04], ["Te", 0.2471, 0.9177, -1.703, -0.04], ["Te", 0.2529, 0.4177, -1.703, 0.04], ["Te", 0.5, 0.665, -1.703, 0.04], ["Te", 0.7471, 0.4177, -1.703, 0.04], ["Te", 0.7529, 0.9177, -1.703, -0.04], ["Te", 0.0, 0.835, 1.703, -0.04], ["Te", 0.2471, 0.0823, 1.703, -0.04], ["Te", 0.2529, 0.5823, 1.703, 0.04], ["Te", 0.5, 0.335, 1.703, 0.04], ["Te", 0.7471, 0.5823, 1.703, 0.04], ["Te", 0.7529, 0.0823, 1.703, -0.04], ["Te", 0.0, 0.3332, 1.725, 0.0], ["Te", 0.5, 0.8332, 1.725, 0.0]], "relaxed_in": "r²SCAN+rVV10"}, "bulk_crystal": {"cell": {"a": 7.513, "c": 20.558}, "sites": [["Cr", "3a", 0, 0, 0], ["Ti", "9e", 0.5, 0, 0], ["Te", "6c", 0, 0, 0.25], ["Te", "18h", 0.1649, 0.8351, 0.0824]], "relaxed_in": "r²SCAN+rVV10", "starting_structure": "a calculated one from the Alexandria database"}}, "ground_state": {"method": "r²SCAN+rVV10", "program": "dft", "energy_above_hull_meV_per_atom": 13, "magnetic_order": "antiferromagnetic"}, "notes_on_the_results": {"notes": ["By an estimate from runs of rigid layers, the crystal would gain 2.2 meV/Å² by sliding its layers to another stacking.", "The cell given is the layer's magnetic one, with 2 times the area of its chemical cell."]}, "run_times": {"this_property": ["r²SCAN+rVV10 single point, 10 runs (24 atoms, spin-polarised): from 84 s to 3.0 min (both of those: 400 k-points) on 16 vCPUs, summing to 21 min.", "r²SCAN+rVV10 single point (24 atoms, 40 k-points, spin-polarised, cell with vacuum): 3.4 min on 4 vCPUs (Intel Xeon 6975P-C).", "r²SCAN+rVV10 single point, 2 runs (24 atoms, 400 k-points, spin-polarised): 7 s each on one H100 GPU.", "r²SCAN+rVV10 relaxation in a fixed cell, 4 runs (24 atoms, 40 k-points, spin-polarised, cell with vacuum, 4 steps): 90 s to 1.9 min each on 16 vCPUs, summing to 7.1 min.", "r²SCAN+rVV10 single point with band energies (24 atoms, 40 k-points, bands at 76 k-points, spin-polarised, cell with vacuum): 3.6 min on 16 vCPUs (AMD EPYC).", "Together these used 8.7 vCPU-hours and 14 s of an H100."]}}